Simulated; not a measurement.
{"series": "Sc in place of Co at the dislocations of Co", "what_changes": "the dislocation", "about": "These values are gathered from the members' own records, and the series may have further members that aren't given here. A pair of members is compared in the methods that have both. The methods disagree on it if two put it in opposite orders, each by more than any stated margin, and it's otherwise too close to tell if one is within that margin. Signs are counted likewise. A percentage is null where the mean size is within the margin. Agreement between methods doesn't show that they're right.", "quantities": [{"quantity": "the binding energy at the best place found, in eV (positive for attraction)", "methods_and_checks": ["Plane-wave PAW DFT, on periodic arrays of dislocations 1 to 4 nm apart. PBEsol relaxed the structures, or RPBE those of Fe, Co and Ni, and the other methods are single points. This kind of calculation narrowly missed its check against measurements. r²SCAN gave 9 of 13 bindings within a factor of 1.5 (median error 18%), while H in Al, N in Fe, O in Ta and Ag in Al were 36 to 70% too weak. Differences between like cases had 13 of 16 signs right, but a median error of 53%, where 50% was allowed. That covers only the hosts Al, Fe, Ni, Cu, Ag, Ta and W."], "members": [{"member": "basal ⟨a⟩ edge dislocation", "note": "Its record lists doubts.", "RPBE": 0.8}, {"member": "prismatic ⟨a⟩ edge dislocation", "note": "Its record lists doubts."}]}]}